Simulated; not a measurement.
{"formula": "CsZnCrTe3", "space_group": "P2_1/m", "property": "electric field gradients and quadrupole couplings", "method": {"name": "r²SCAN+rVV10", "program": "dft", "known_error": "In our tests on 74 crystals, none a known magnet or with a U, 83 quadrupole couplings lay typically 10% from the measured ones, but small ones can be far off, and in four salts with nearly degenerate d orbitals Fe's Mössbauer splittings were mostly 1.6 to 3 times too large."}, "notes": ["The gradients are for atoms at rest. Vzz is the tensor's principal value of largest size. A coupling is the size of eQVzz/h, for the isotope's tabulated quadrupole moment Q (Stone, IAEA, INDC(NDS)-0833, 2021). A site's number counts its element's sites in the structure's order.", "Spin–orbit coupling is left out, which can move the gradients at and beside Te. In our tests it moved some heavy elements' by next to nothing, and Bi's in Bi₂Se₃ by over half.", "The gradients are those of the magnetic state, whose order, uneven filling of the orbitals or slight distortion can give a site a gradient or an asymmetry that the structure's symmetry forbids. Where it makes a site's atoms differ, the largest is given. An NQR line leaves out the hyperfine field of that order, which would split it.", "The remaining notes are on the crystal's structure and ground state.", "Without a U, the gap in r²SCAN+rVV10 of a compound with moments on an open d shell can be several times too narrow.", "With spin–orbit coupling a gap in r²SCAN+rVV10 is usually too narrow, so it needn't be nearer the real one than the gap without.", "r²SCAN+rVV10 can choose the wrong magnetic order, or give one to a crystal that really has none."], "caution": "Some of these results are doubtful; see the notes after them.", "structure": {"cell": {"a": 9.599, "b": 4.176, "c": 10.629, "beta": 113.46}, "sites": [["Cs", "2e", 0.2263, 0.25, 0.2543], ["Zn", "2e", 0.0764, 0.25, 0.6056], ["Cr", "2e", 0.6694, 0.25, 0.1401], ["Te", "2e", 0.1348, 0.25, 0.8647], ["Te", "2e", 0.5208, 0.25, 0.8631], ["Te", "2e", 0.7742, 0.25, 0.4384]], "relaxed_in": "r²SCAN+rVV10", "starting_structure": "a calculated one from the Alexandria database"}, "values": {"sites": {"Cs": {"Vzz_1e21_V_per_m2": -5.25, "asymmetry": 0.8, "isotope": "133Cs", "quadrupole_coupling_size_MHz": 0.436, "highest_NQR_line_MHz": 0.087}, "Zn": {"Vzz_1e21_V_per_m2": -2.45, "asymmetry": 0.07, "Vzz_axis": "along c", "isotope": "67Zn", "quadrupole_coupling_size_MHz": 7.23, "highest_NQR_line_MHz": 2.17}, "Cr": {"Vzz_1e21_V_per_m2": 1.3, "asymmetry": 0.47, "isotope": "53Cr", "quadrupole_coupling_size_MHz": 4.72, "highest_NQR_line_MHz": 2.45}, "Te1": {"Vzz_1e21_V_per_m2": 8.72, "asymmetry": 0.7}, "Te2": {"Vzz_1e21_V_per_m2": -8.95, "asymmetry": 0.28}, "Te3": {"Vzz_1e21_V_per_m2": 12.8, "asymmetry": 0.82}}}, "ground_state": {"method": "r²SCAN+rVV10", "program": "dft", "energy_above_hull_meV_per_atom": 29, "magnetic_order": "ferromagnetic", "kind_of_order_is_decided_in_this_method": false}, "notes_on_the_results": {"notes": ["Where the asymmetry is near 1, Vzz's sign and axis say little.", "The remaining notes are on the crystal's structure and ground state.", "The magnetic order is undecided, since the lowest states are too close to rank with confidence.", "The gap depends on the order: in r²SCAN+rVV10 and on the same k-points, another state, with opposed spins and no net moment, has a gap that is 0.10 eV wider."]}, "run_times": {"this_property": ["r²SCAN+rVV10 single point with electric field gradients (12 atoms, 120 k-points, spin-polarised): 43 s on 16 vCPUs (Intel Xeon)."]}}